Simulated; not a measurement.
{"material": "amorphous Al₀.₇Zn₀.₃O₁.₃₅ on GaN", "family": "amorphous insulators on GaN and silicon carbide", "design": {"channel": "GaN", "host": "Al", "guest": "Zn", "share": 0.3, "nitrogen": 0}, "what": "one periodic stack of amorphous Al₀.₇Zn₀.₃O₁.₃₅ and GaN(0001), with two interfaces", "formula": "Al40Ga120Zn17H18N120O86", "method": "Quenched from the melt with the learned potential PET-MAD, and partly relaxed in r²SCAN with the channel's inner planes held. The barriers use this stack's line-up, HSE06 edges for the channel, and dielectric-dependent PBE0 edges for the vibrating glass. The channel is two mirrored halves, whose backs are capped with hydrogen and face each other across a gap.", "check_against_measurements": {"summary": "Barriers for holes were compared with 18 photoemission values from three groups, mostly of simple oxides on GaN. A change of insulator within one group's values was 0.63 eV off, against 1.03 eV for predicting no change, but among the metal oxides alone it was hardly better than predicting no change. Barriers for electrons failed the same check (1.6 eV off, no better than no change), and oxynitrides, the interface's own dipole and the other properties are unchecked.", "properties": {"barrier for holes": {"bar": "missed, with an error in a change of 0.63 eV, where 0.5 was allowed and predicting no change gives 1.03", "least_change_taken_as_resolved": "0.65 eV"}}, "failed": {"barrier for electrons": "an error in a change of 1.63 eV, against a bar of 0.50 and 1.60 for predicting no change"}}, "known_limit": "Against 12 measured cases on GaN and SiC, ten of this method's conduction edges were within about 0.8 eV, as often high as low. MgO's was about 3 eV too low, and that of an oxide of Al and Ti 1.5 eV too high. So a change in the barrier for electrons between insulators was no better than predicting none.", "caveats": ["By our own rule, a cell is partly crystallised if its cations' strongest Bragg peak is over half a perfect crystal's. Glassy ones have 0.15 to 0.4 of it, and some lie between.", "The hybrid's gaps of these glasses can miss those of real films by about 2 eV either way. Silica's is 9.9 eV against a measured 8.9 (Afanas'ev and Stesmans, 2000), and MgO's barriers on GaN are 2.3 eV for holes and 0.1 for electrons, against a measured 1.2 and 2.8 (Supardan and colleagues, 2019)."], "against_photoemission": "This very pair wasn't compared. In the check's Al₂O₃ on GaN, the insulator's conduction edge over the channel's valence edge is 0.13 eV above the median of 3 series of measurements (whose values span 0.8 eV), and the barrier for holes is within 0.1 eV of the median of 2 series of measurements (whose values span 0.8 eV). This design may miss by another amount.", "quench_ps": 13.8, "partly_crystallised": false, "strongest_bragg_peak_of_the_cations": 0.341, "barriers_ev": {"electrons": 2.017, "holes": 0.878}, "r2scan_gap_at_one_k_point_ev": 1.412, "largest_force_left_ev_angstrom": 0.119, "structure_from_learned_potential": {"lattice_angstrom": [[9.567, 5.524, 0.0], [-9.567, 5.524, 0.0], [0.0, 0.0, 47.628]], "sites_fractional": [["Ga", 0.0026, 0.5027, 0.5868], ["Ga", 0.169, 0.8369, 0.5869], ["Ga", 0.0015, 1.0, 0.588], ["Ga", 0.1734, 0.3386, 0.59], ["Ga", 0.338, 0.6661, 0.5871], ["Ga", 0.3386, 0.1688, 0.5889], ["Ga", 0.5022, 0.4956, 0.5921], ["Ga", 0.6728, 0.8387, 0.5877], ["Ga", 0.5043, 0.0008, 0.5889], ["Ga", 0.6793, 0.3305, 0.5889], ["Ga", 0.8351, 0.662, 0.5906], ["Ga", 0.8433, 0.1695, 0.5877], ["N", 0.1719, 0.6706, 0.5752], ["N", 0.3378, 0.0019, 0.5755], ["N", 0.1705, 0.1696, 0.5767], ["N", 0.3413, 0.5002, 0.5756], ["N", 0.5023, 0.8345, 0.5752], ["N", 0.5101, 0.335, 0.577], ["N", 0.6678, 0.6649, 0.5781], ["N", 0.839, 0.002, 0.5738], ["N", 0.6713, 0.1611, 0.5749], ["N", 0.8361, 0.5012, 0.5747], ["N", 0.9997, 0.8312, 0.5752], ["N", 0.0074, 0.3381, 0.5747], ["Ga", 0.1673, 0.6672, 0.534], ["Ga", 0.3343, 0.0005, 0.5343], ["Ga", 0.1669, 0.1673, 0.535], ["Ga", 0.3345, 0.4994, 0.5346], ["Ga", 0.5005, 0.834, 0.5343], ["Ga", 0.5018, 0.3343, 0.5353], ["Ga", 0.6665, 0.6657, 0.5356], ["Ga", 0.834, 0.0004, 0.5337], ["Ga", 0.6672, 0.1657, 0.5342], ["Ga", 0.8334, 0.5004, 0.5342], ["Ga", 0.9991, 0.8326, 0.5344], ["Ga", 0.0011, 0.3337, 0.5342], ["N", 0.0, 0.5, 0.5211], ["N", 0.1667, 0.8333, 0.5211], ["N", 0.0, 0.0, 0.5211], ["N", 0.1667, 0.3333, 0.5211], ["N", 0.3333, 0.6667, 0.5211], ["N", 0.3333, 0.1667, 0.5211], ["N", 0.5, 0.5, 0.5211], ["N", 0.6667, 0.8333, 0.5211], ["N", 0.5, 0.0, 0.5211], ["N", 0.6667, 0.3333, 0.5211], ["N", 0.8333, 0.6667, 0.5211], ["N", 0.8333, 0.1667, 0.5211], ["Ga", 0.0, 0.5, 0.48], ["Ga", 0.1667, 0.8333, 0.48], ["Ga", 0.0, 0.0, 0.48], ["Ga", 0.1667, 0.3333, 0.48], ["Ga", 0.3333, 0.6667, 0.48], ["Ga", 0.3333, 0.1667, 0.48], ["Ga", 0.5, 0.5, 0.48], ["Ga", 0.6667, 0.8333, 0.48], ["Ga", 0.5, 0.0, 0.48], ["Ga", 0.6667, 0.3333, 0.48], ["Ga", 0.8333, 0.6667, 0.48], ["Ga", 0.8333, 0.1667, 0.48], ["N", 0.1667, 0.6667, 0.4666], ["N", 0.3333, 1.0, 0.4666], ["N", 0.1667, 0.1667, 0.4666], ["N", 0.3333, 0.5, 0.4666], ["N", 0.5, 0.8333, 0.4666], ["N", 0.5, 0.3333, 0.4666], ["N", 0.6667, 0.6667, 0.4666], ["N", 0.8333, 1.0, 0.4666], ["N", 0.6667, 0.1667, 0.4666], ["N", 0.8333, 0.5, 0.4666], ["N", 0.0, 0.8333, 0.4666], ["N", 1.0, 0.3333, 0.4666], ["Ga", 0.1667, 0.6667, 0.4255], ["Ga", 0.3333, 1.0, 0.4255], ["Ga", 0.1667, 0.1667, 0.4255], ["Ga", 0.3333, 0.5, 0.4255], ["Ga", 0.5, 0.8333, 0.4255], ["Ga", 0.5, 0.3333, 0.4255], ["Ga", 0.6667, 0.6667, 0.4255], ["Ga", 0.8333, 1.0, 0.4255], ["Ga", 0.6667, 0.1667, 0.4255], ["Ga", 0.8333, 0.5, 0.4255], ["Ga", 0.0, 0.8333, 0.4255], ["Ga", 1.0, 0.3333, 0.4255], ["N", 0.0, 0.5, 0.4121], ["N", 0.1667, 0.8333, 0.4121], ["N", 0.0, 0.0, 0.4121], ["N", 0.1667, 0.3333, 0.4121], ["N", 0.3333, 0.6667, 0.4121], ["N", 0.3333, 0.1667, 0.4121], ["N", 0.5, 0.5, 0.4121], ["N", 0.6667, 0.8333, 0.4121], ["N", 0.5, 0.0, 0.4121], ["N", 0.6667, 0.3333, 0.4121], ["N", 0.8333, 0.6667, 0.4121], ["N", 0.8333, 0.1667, 0.4121], ["Ga", 0.0, 0.5, 0.371], ["Ga", 0.1667, 0.8333, 0.371], ["Ga", 0.0, 0.0, 0.371], ["Ga", 0.1667, 0.3333, 0.371], ["Ga", 0.3333, 0.6667, 0.371], ["Ga", 0.3333, 0.1667, 0.371], ["Ga", 0.5, 0.5, 0.371], ["Ga", 0.6667, 0.8333, 0.371], ["Ga", 0.5, 0.0, 0.371], ["Ga", 0.6667, 0.3333, 0.371], ["Ga", 0.8333, 0.6667, 0.371], ["Ga", 0.8333, 0.1667, 0.371], ["N", 0.1667, 0.6667, 0.3575], ["N", 0.3333, 1.0, 0.3575], ["N", 0.1667, 0.1667, 0.3575], ["N", 0.3333, 0.5, 0.3575], ["N", 0.5, 0.8333, 0.3575], ["N", 0.5, 0.3333, 0.3575], ["N", 0.6667, 0.6667, 0.3575], ["N", 0.8333, 1.0, 0.3575], ["N", 0.6667, 0.1667, 0.3575], ["N", 0.8333, 0.5, 0.3575], ["N", 0.0, 0.8333, 0.3575], ["N", 1.0, 0.3333, 0.3575], ["H", 0.3333, 1.0, 0.3361], ["H", 0.1667, 0.1667, 0.3361], ["H", 0.3333, 0.5, 0.3361], ["H", 0.5, 0.8333, 0.3361], ["H", 0.6667, 0.6667, 0.3361], ["H", 0.6667, 0.1667, 0.3361], ["H", 0.8333, 0.5, 0.3361], ["H", 0.0, 0.8333, 0.3361], ["H", 1.0, 0.3333, 0.3361], ["Ga", 0.009, 0.5102, 0.0015], ["Ga", 0.1696, 0.8393, 0.0], ["Ga", 0.0011, 0.9996, 0.9998], ["Ga", 0.1676, 0.336, 0.0032], ["Ga", 0.3429, 0.679, 0.0002], ["Ga", 0.3338, 0.1707, 0.9988], ["Ga", 0.4998, 0.4996, 0.0018], ["Ga", 0.6711, 0.837, 0.0016], ["Ga", 0.5082, 0.0039, 0.9985], ["Ga", 0.6687, 0.3337, 0.0004], ["Ga", 0.8311, 0.6647, 0.001], ["Ga", 0.8366, 0.1746, 0.9997], ["N", 0.1743, 0.6767, 0.014], ["N", 0.3391, 0.0057, 0.0115], ["N", 0.1665, 0.1663, 0.0138], ["N", 0.3357, 0.5067, 0.0134], ["N", 0.5079, 0.8406, 0.0145], ["N", 0.4996, 0.3318, 0.0141], ["N", 0.6659, 0.667, 0.0145], ["N", 0.839, 0.0077, 0.0127], ["N", 0.6703, 0.1699, 0.0138], ["N", 0.8375, 0.5021, 0.0134], ["N", 0.9999, 0.8324, 0.0135], ["N", 0.0021, 0.3389, 0.0141], ["Ga", 0.168, 0.6683, 0.0548], ["Ga", 0.3349, 0.0011, 0.0537], ["Ga", 0.1668, 0.1658, 0.0548], ["Ga", 0.3342, 0.5018, 0.0548], ["Ga", 0.501, 0.8346, 0.0549], ["Ga", 0.4997, 0.3323, 0.0548], ["Ga", 0.6666, 0.6667, 0.0551], ["Ga", 0.8345, 0.0016, 0.0543], ["Ga", 0.6669, 0.1667, 0.0545], ["Ga", 0.8337, 0.5001, 0.0546], ["Ga", 0.0002, 0.833, 0.0546], ["Ga", 0.9994, 0.3336, 0.055], ["N", 0.0, 0.5, 0.068], ["N", 0.1667, 0.8333, 0.068], ["N", 0.0, 0.0, 0.068], ["N", 0.1667, 0.3333, 0.068], ["N", 0.3333, 0.6667, 0.068], ["N", 0.3333, 0.1667, 0.068], ["N", 0.5, 0.5, 0.068], ["N", 0.6667, 0.8333, 0.068], ["N", 0.5, 0.0, 0.068], ["N", 0.6667, 0.3333, 0.068], ["N", 0.8333, 0.6667, 0.068], ["N", 0.8333, 0.1667, 0.068], ["Ga", 0.0, 0.5, 0.1091], ["Ga", 0.1667, 0.8333, 0.1091], ["Ga", 0.0, 0.0, 0.1091], ["Ga", 0.1667, 0.3333, 0.1091], ["Ga", 0.3333, 0.6667, 0.1091], ["Ga", 0.3333, 0.1667, 0.1091], ["Ga", 0.5, 0.5, 0.1091], ["Ga", 0.6667, 0.8333, 0.1091], ["Ga", 0.5, 0.0, 0.1091], ["Ga", 0.6667, 0.3333, 0.1091], ["Ga", 0.8333, 0.6667, 0.1091], ["Ga", 0.8333, 0.1667, 0.1091], ["N", 0.1667, 0.6667, 0.1225], ["N", 0.3333, 1.0, 0.1225], ["N", 0.1667, 0.1667, 0.1225], ["N", 0.3333, 0.5, 0.1225], ["N", 0.5, 0.8333, 0.1225], ["N", 0.5, 0.3333, 0.1225], ["N", 0.6667, 0.6667, 0.1225], ["N", 0.8333, 1.0, 0.1225], ["N", 0.6667, 0.1667, 0.1225], ["N", 0.8333, 0.5, 0.1225], ["N", 0.0, 0.8333, 0.1225], ["N", 1.0, 0.3333, 0.1225], ["Ga", 0.1667, 0.6667, 0.1636], ["Ga", 0.3333, 1.0, 0.1636], ["Ga", 0.1667, 0.1667, 0.1636], ["Ga", 0.3333, 0.5, 0.1636], ["Ga", 0.5, 0.8333, 0.1636], ["Ga", 0.5, 0.3333, 0.1636], ["Ga", 0.6667, 0.6667, 0.1636], ["Ga", 0.8333, 1.0, 0.1636], ["Ga", 0.6667, 0.1667, 0.1636], ["Ga", 0.8333, 0.5, 0.1636], ["Ga", 0.0, 0.8333, 0.1636], ["Ga", 1.0, 0.3333, 0.1636], ["N", 0.0, 0.5, 0.177], ["N", 0.1667, 0.8333, 0.177], ["N", 0.0, 0.0, 0.177], ["N", 0.1667, 0.3333, 0.177], ["N", 0.3333, 0.6667, 0.177], ["N", 0.3333, 0.1667, 0.177], ["N", 0.5, 0.5, 0.177], ["N", 0.6667, 0.8333, 0.177], ["N", 0.5, 0.0, 0.177], ["N", 0.6667, 0.3333, 0.177], ["N", 0.8333, 0.6667, 0.177], ["N", 0.8333, 0.1667, 0.177], ["Ga", 0.0, 0.5, 0.2181], ["Ga", 0.1667, 0.8333, 0.2181], ["Ga", 0.0, 0.0, 0.2181], ["Ga", 0.1667, 0.3333, 0.2181], ["Ga", 0.3333, 0.6667, 0.2181], ["Ga", 0.3333, 0.1667, 0.2181], ["Ga", 0.5, 0.5, 0.2181], ["Ga", 0.6667, 0.8333, 0.2181], ["Ga", 0.5, 0.0, 0.2181], ["Ga", 0.6667, 0.3333, 0.2181], ["Ga", 0.8333, 0.6667, 0.2181], ["Ga", 0.8333, 0.1667, 0.2181], ["N", 0.1667, 0.6667, 0.2316], ["N", 0.3333, 1.0, 0.2316], ["N", 0.1667, 0.1667, 0.2316], ["N", 0.3333, 0.5, 0.2316], ["N", 0.5, 0.8333, 0.2316], ["N", 0.5, 0.3333, 0.2316], ["N", 0.6667, 0.6667, 0.2316], ["N", 0.8333, 1.0, 0.2316], ["N", 0.6667, 0.1667, 0.2316], ["N", 0.8333, 0.5, 0.2316], ["N", 0.0, 0.8333, 0.2316], ["N", 1.0, 0.3333, 0.2316], ["H", 0.3333, 1.0, 0.253], ["H", 0.1667, 0.1667, 0.253], ["H", 0.3333, 0.5, 0.253], ["H", 0.5, 0.8333, 0.253], ["H", 0.6667, 0.6667, 0.253], ["H", 0.6667, 0.1667, 0.253], ["H", 0.8333, 0.5, 0.253], ["H", 0.0, 0.8333, 0.253], ["H", 1.0, 0.3333, 0.253], ["O", 0.6181, 0.5009, 0.9145], ["O", 0.8021, 0.0462, 0.7192], ["Zn", 0.1845, 0.8411, 0.6948], ["O", 0.726, 0.167, 0.771], ["O", 0.0126, 0.8237, 0.6758], ["O", 0.9177, 0.1794, 0.6243], ["Al", 0.7092, 0.1111, 0.7364], ["Al", 0.9168, 0.4477, 0.7207], ["Al", 0.7008, 0.0225, 0.8828], ["O", 0.208, 0.6679, 0.9134], ["O", 0.2482, 0.7018, 0.8266], ["O", 0.358, 0.9939, 0.6845], ["O", 0.8339, 0.8786, 0.8153], ["Al", 0.4753, 0.8146, 0.7445], ["Zn", 0.5697, 0.0273, 0.7947], ["O", 0.7868, 0.6474, 0.9625], ["Zn", 0.8354, 0.4655, 0.6547], ["Al", 0.2002, 0.7031, 0.9476], ["O", 0.666, 0.3389, 0.9622], ["Al", 0.9206, 0.9946, 0.7072], ["O", 0.7966, 0.268, 0.7168], ["O", 0.5095, 0.7128, 0.918], ["Al", 0.8873, 0.3171, 0.7797], ["O", 0.0924, 0.4776, 0.7227], ["O", 0.1714, 0.0158, 0.9086], ["Al", 0.8601, 0.1936, 0.69], ["O", 0.9043, 0.4665, 0.7592], ["O", 0.8411, 0.814, 0.9124], ["Zn", 0.5159, 0.8467, 0.6453], ["O", 0.6762, 0.004, 0.9197], ["Zn", 0.3951, 0.0423, 0.7224], ["O", 0.274, 0.0507, 0.7491], ["O", 0.0634, 0.7801, 0.7271], ["Zn", 0.2857, 0.0958, 0.8002], ["Zn", 0.3525, 0.287, 0.8527], ["O", 0.4895, 0.5186, 0.8705], ["Al", 0.9889, 0.8231, 0.6403], ["O", 0.5027, 0.0126, 0.6293], ["Al", 0.2353, 0.5919, 0.7], ["O", 0.1621, 0.3343, 0.9639], ["Zn", 0.9131, 0.3573, 0.8883], ["O", 0.532, 0.9874, 0.7322], ["Al", 0.156, 0.9922, 0.9436], ["O", 0.0191, 0.5045, 0.6256], ["Al", 0.156, 0.9734, 0.8733], ["O", 0.3637, 0.7376, 0.963], ["Zn", 0.1732, 0.6762, 0.6396], ["O", 0.4665, 0.4634, 0.632], ["O", 0.4216, 0.8294, 0.7789], ["Zn", 0.8478, 0.7182, 0.8209], ["Al", 0.1817, 0.3238, 0.8006], ["O", 0.0339, 0.0131, 0.7367], ["O", 0.8989, 0.5851, 0.8122], ["O", 0.3016, 0.401, 0.8302], ["O", 0.835, 0.9278, 0.6736], ["O", 0.6848, 0.8922, 0.6243], ["Al", 0.3966, 0.5651, 0.8468], ["O", 0.8581, 0.2267, 0.9606], ["Zn", 0.7522, 0.7597, 0.7544], ["Al", 0.618, 0.229, 0.8793], ["Al", 0.4412, 0.3045, 0.652], ["O", 0.194, 0.6885, 0.6782], ["Al", 0.2309, 0.5258, 0.9049], ["O", 0.7835, 0.6693, 0.8587], ["O", 0.7107, 0.8804, 0.8676], ["O", 0.2872, 0.5887, 0.8707], ["Al", 0.6949, 0.1555, 0.9395], ["O", 0.9908, 0.9322, 0.8597], ["Zn", 0.4466, 0.6581, 0.7878], ["Al", 0.0233, 0.0097, 0.8237], ["Al", 0.8312, 0.823, 0.8771], ["O", 0.3243, 0.4363, 0.9176], ["Al", 0.0804, 0.8841, 0.7587], ["Al", 0.1964, 0.1618, 0.7485], ["Al", 0.2012, 0.2997, 0.6922], ["O", 0.3485, 0.1684, 0.627], ["O", 0.867, 0.5408, 0.6973], ["O", 0.4614, 0.2245, 0.8718], ["Al", 0.175, 0.4268, 0.7492], ["O", 0.5596, 0.0156, 0.9612], ["O", 0.5246, 0.6983, 0.825], ["Al", 0.6379, 0.1744, 0.6477], ["O", 0.5828, 0.2846, 0.6628], ["Al", 0.8233, 0.8158, 0.9471], ["Al", 0.3118, 0.3385, 0.9478], ["Al", 0.555, 0.8517, 0.9412], ["Al", 0.2811, 0.8134, 0.7993], ["Al", 0.9613, 0.6257, 0.7776], ["O", 0.2237, 0.0911, 0.8426], ["O", 0.0386, 0.3092, 0.7721], ["O", 0.9916, 0.9534, 0.9612], ["O", 0.8918, 0.7312, 0.7674], ["Zn", 0.6581, 0.4927, 0.8732], ["O", 0.0147, 0.5342, 0.8642], ["Zn", 0.8712, 0.1705, 0.8326], ["O", 0.2189, 0.8556, 0.8673], ["O", 0.189, 0.3866, 0.6283], ["O", 0.3871, 0.0004, 0.8101], ["O", 0.6861, 0.8374, 0.9629], ["Zn", 0.6683, 0.7587, 0.6846], ["O", 0.9392, 0.3568, 0.6707], ["O", 0.0608, 0.3857, 0.9142], ["Al", 0.6798, 0.8599, 0.8305], ["O", 0.3551, 0.6734, 0.7261], ["O", 0.8591, 0.6544, 0.6293], ["Zn", 0.3264, 0.0079, 0.6464], ["O", 0.5943, 0.7675, 0.7586], ["O", 0.799, 0.7719, 0.7138], ["O", 0.7452, 0.3107, 0.6234], ["O", 0.3264, 0.2705, 0.6789], ["O", 0.9672, 0.9602, 0.6261], ["O", 0.1574, 0.843, 0.627], ["O", 0.2836, 0.1656, 0.9593], ["O", 0.4822, 0.4537, 0.9634], ["O", 0.7353, 0.3781, 0.8592], ["Al", 0.02, 0.3525, 0.6395], ["O", 0.2517, 0.4695, 0.6787], ["Zn", 0.3965, 0.0115, 0.852], ["Al", 0.3602, 0.5347, 0.6473], ["O", 0.0402, 0.1766, 0.82], ["O", 0.8885, 0.3413, 0.8156], ["Al", 0.0272, 0.3634, 0.9495], ["O", 0.8524, 0.1764, 0.8726], ["O", 0.5648, 0.0528, 0.8717], ["O", 0.0876, 0.9591, 0.794], ["O", 0.7168, 0.267, 0.911], ["O", 0.2788, 0.4941, 0.7795], ["O", 0.0635, 0.5316, 0.9634], ["Al", 0.8396, 0.0105, 0.6421], ["Al", 0.5012, 0.5624, 0.9064], ["O", 0.7249, 0.0954, 0.6646], ["O", 0.2199, 0.313, 0.7297], ["O", 0.344, 0.6715, 0.6265], ["O", 0.1727, 0.8452, 0.9595], ["Al", 0.1897, 0.6806, 0.8614], ["O", 0.1366, 0.7625, 0.7773], ["O", 0.499, 0.6899, 0.6672], ["Al", 0.8865, 0.4659, 0.8379], ["Al", 0.6506, 0.4781, 0.9486], ["Al", 0.9195, 0.7162, 0.7043], ["O", 0.019, 0.1751, 0.6889], ["O", 0.2558, 0.2357, 0.7819], ["O", 0.6841, 0.0136, 0.822]]}, "structure_after_r2scan": {"lattice_angstrom": [[9.567, 5.524, 0.0], [-9.567, 5.524, 0.0], [0.0, 0.0, 47.628]], "sites_fractional": [["Ga", 0.9989, 0.4987, 0.587], ["Ga", 0.1646, 0.834, 0.5872], ["Ga", 0.9985, 0.9975, 0.5884], ["Ga", 0.1693, 0.3354, 0.5901], ["Ga", 0.3339, 0.6629, 0.5876], ["Ga", 0.3366, 0.1663, 0.589], ["Ga", 0.4986, 0.4925, 0.5922], ["Ga", 0.6691, 0.8354, 0.5875], ["Ga", 0.5004, 0.9972, 0.589], ["Ga", 0.6764, 0.3275, 0.5892], ["Ga", 0.8312, 0.6602, 0.59], ["Ga", 0.8395, 0.1658, 0.5878], ["N", 0.1682, 0.6679, 0.5753], ["N", 0.3343, 0.9987, 0.5755], ["N", 0.1684, 0.167, 0.5768], ["N", 0.3378, 0.4975, 0.5757], ["N", 0.4984, 0.8312, 0.5752], ["N", 0.5077, 0.3328, 0.577], ["N", 0.6633, 0.6618, 0.5775], ["N", 0.8363, 0.9992, 0.5738], ["N", 0.6679, 0.158, 0.5748], ["N", 0.833, 0.4979, 0.5747], ["N", 0.9972, 0.8299, 0.5749], ["N", 0.0037, 0.3343, 0.5745], ["Ga", 0.167, 0.667, 0.5343], ["Ga", 0.3339, 0.0001, 0.5345], ["Ga", 0.1665, 0.167, 0.5352], ["Ga", 0.3343, 0.4992, 0.5349], ["Ga", 0.4999, 0.8337, 0.5345], ["Ga", 0.5017, 0.3342, 0.5354], ["Ga", 0.6658, 0.6652, 0.5356], ["Ga", 0.8339, 0.0003, 0.5339], ["Ga", 0.6669, 0.1654, 0.5344], ["Ga", 0.833, 0.5, 0.5344], ["Ga", 0.9989, 0.8327, 0.5344], ["Ga", 0.0008, 0.3333, 0.5342], ["N", 0.0, 0.5, 0.5211], ["N", 0.1667, 0.8333, 0.5211], ["N", 0.0, 0.0, 0.5211], ["N", 0.1667, 0.3333, 0.5211], ["N", 0.3333, 0.6667, 0.5211], ["N", 0.3333, 0.1667, 0.5211], ["N", 0.5, 0.5, 0.5211], ["N", 0.6667, 0.8333, 0.5211], ["N", 0.5, 0.0, 0.5211], ["N", 0.6667, 0.3333, 0.5211], ["N", 0.8333, 0.6667, 0.5211], ["N", 0.8333, 0.1667, 0.5211], ["Ga", 0.0, 0.5, 0.48], ["Ga", 0.1667, 0.8333, 0.48], ["Ga", 0.0, 0.0, 0.48], ["Ga", 0.1667, 0.3333, 0.48], ["Ga", 0.3333, 0.6667, 0.48], ["Ga", 0.3333, 0.1667, 0.48], ["Ga", 0.5, 0.5, 0.48], ["Ga", 0.6667, 0.8333, 0.48], ["Ga", 0.5, 0.0, 0.48], ["Ga", 0.6667, 0.3333, 0.48], ["Ga", 0.8333, 0.6667, 0.48], ["Ga", 0.8333, 0.1667, 0.48], ["N", 0.1667, 0.6667, 0.4666], ["N", 0.3333, 1.0, 0.4666], ["N", 0.1667, 0.1667, 0.4666], ["N", 0.3333, 0.5, 0.4666], ["N", 0.5, 0.8333, 0.4666], ["N", 0.5, 0.3333, 0.4666], ["N", 0.6667, 0.6667, 0.4666], ["N", 0.8333, 1.0, 0.4666], ["N", 0.6667, 0.1667, 0.4666], ["N", 0.8333, 0.5, 0.4666], ["N", 0.0, 0.8333, 0.4666], ["N", 1.0, 0.3333, 0.4666], ["Ga", 0.1667, 0.6667, 0.4255], ["Ga", 0.3333, 1.0, 0.4255], ["Ga", 0.1667, 0.1667, 0.4255], ["Ga", 0.3333, 0.5, 0.4255], ["Ga", 0.5, 0.8333, 0.4255], ["Ga", 0.5, 0.3333, 0.4255], ["Ga", 0.6667, 0.6667, 0.4255], ["Ga", 0.8333, 1.0, 0.4255], ["Ga", 0.6667, 0.1667, 0.4255], ["Ga", 0.8333, 0.5, 0.4255], ["Ga", 0.0, 0.8333, 0.4255], ["Ga", 1.0, 0.3333, 0.4255], ["N", 0.0, 0.5, 0.4121], ["N", 0.1667, 0.8333, 0.4121], ["N", 0.0, 0.0, 0.4121], ["N", 0.1667, 0.3333, 0.4121], ["N", 0.3333, 0.6667, 0.4121], ["N", 0.3333, 0.1667, 0.4121], ["N", 0.5, 0.5, 0.4121], ["N", 0.6667, 0.8333, 0.4121], ["N", 0.5, 0.0, 0.4121], ["N", 0.6667, 0.3333, 0.4121], ["N", 0.8333, 0.6667, 0.4121], ["N", 0.8333, 0.1667, 0.4121], ["Ga", 0.0, 0.5, 0.371], ["Ga", 0.1667, 0.8333, 0.371], ["Ga", 0.0, 0.0, 0.371], ["Ga", 0.1667, 0.3333, 0.371], ["Ga", 0.3333, 0.6667, 0.371], ["Ga", 0.3333, 0.1667, 0.371], ["Ga", 0.5, 0.5, 0.371], ["Ga", 0.6667, 0.8333, 0.371], ["Ga", 0.5, 0.0, 0.371], ["Ga", 0.6667, 0.3333, 0.371], ["Ga", 0.8333, 0.6667, 0.371], ["Ga", 0.8333, 0.1667, 0.371], ["N", 0.1667, 0.6667, 0.3575], ["N", 0.3333, 1.0, 0.3575], ["N", 0.1667, 0.1667, 0.3575], ["N", 0.3333, 0.5, 0.3575], ["N", 0.5, 0.8333, 0.3575], ["N", 0.5, 0.3333, 0.3575], ["N", 0.6667, 0.6667, 0.3575], ["N", 0.8333, 1.0, 0.3575], ["N", 0.6667, 0.1667, 0.3575], ["N", 0.8333, 0.5, 0.3575], ["N", 0.0, 0.8333, 0.3575], ["N", 1.0, 0.3333, 0.3575], ["H", 0.3333, 1.0, 0.3361], ["H", 0.1667, 0.1667, 0.3361], ["H", 0.3333, 0.5, 0.3361], ["H", 0.5, 0.8333, 0.3361], ["H", 0.6667, 0.6667, 0.3361], ["H", 0.6667, 0.1667, 0.3361], ["H", 0.8333, 0.5, 0.3361], ["H", 0.0, 0.8333, 0.3361], ["H", 1.0, 0.3333, 0.3361], ["Ga", 0.0035, 0.5072, 0.0018], ["Ga", 0.1651, 0.8374, 1.0], ["Ga", 0.9969, 0.9983, 0.9994], ["Ga", 0.1625, 0.3338, 0.003], ["Ga", 0.3377, 0.6772, 0.0004], ["Ga", 0.3294, 0.1687, 0.9981], ["Ga", 0.4938, 0.497, 0.0018], ["Ga", 0.6656, 0.8341, 0.0011], ["Ga", 0.5038, 0.0026, 0.9985], ["Ga", 0.6644, 0.3343, 1.0], ["Ga", 0.8275, 0.6643, 0.0004], ["Ga", 0.8308, 0.1716, 0.9997], ["N", 0.1695, 0.6747, 0.0142], ["N", 0.3349, 0.0043, 0.0115], ["N", 0.1629, 0.1648, 0.0136], ["N", 0.3303, 0.5048, 0.0135], ["N", 0.5038, 0.8391, 0.0145], ["N", 0.4944, 0.3297, 0.0141], ["N", 0.6615, 0.6649, 0.0143], ["N", 0.8342, 0.005, 0.0126], ["N", 0.6662, 0.1697, 0.0136], ["N", 0.8339, 0.5021, 0.0135], ["N", 0.9962, 0.8316, 0.0135], ["N", 0.9969, 0.3359, 0.0143], ["Ga", 0.1675, 0.6682, 0.0548], ["Ga", 0.3344, 0.0012, 0.0535], ["Ga", 0.1665, 0.1656, 0.0545], ["Ga", 0.3335, 0.5015, 0.0547], ["Ga", 0.5007, 0.8345, 0.0548], ["Ga", 0.499, 0.3319, 0.0546], ["Ga", 0.6661, 0.6665, 0.0549], ["Ga", 0.8339, 0.0012, 0.0541], ["Ga", 0.6664, 0.1669, 0.0543], ["Ga", 0.8331, 0.5002, 0.0545], ["Ga", 0.9995, 0.8328, 0.0544], ["Ga", 0.9988, 0.3332, 0.055], ["N", 0.0, 0.5, 0.068], ["N", 0.1667, 0.8333, 0.068], ["N", 0.0, 0.0, 0.068], ["N", 0.1667, 0.3333, 0.068], ["N", 0.3333, 0.6667, 0.068], ["N", 0.3333, 0.1667, 0.068], ["N", 0.5, 0.5, 0.068], ["N", 0.6667, 0.8333, 0.068], ["N", 0.5, 0.0, 0.068], ["N", 0.6667, 0.3333, 0.068], ["N", 0.8333, 0.6667, 0.068], ["N", 0.8333, 0.1667, 0.068], ["Ga", 0.0, 0.5, 0.1091], ["Ga", 0.1667, 0.8333, 0.1091], ["Ga", 0.0, 0.0, 0.1091], ["Ga", 0.1667, 0.3333, 0.1091], ["Ga", 0.3333, 0.6667, 0.1091], ["Ga", 0.3333, 0.1667, 0.1091], ["Ga", 0.5, 0.5, 0.1091], ["Ga", 0.6667, 0.8333, 0.1091], ["Ga", 0.5, 0.0, 0.1091], ["Ga", 0.6667, 0.3333, 0.1091], ["Ga", 0.8333, 0.6667, 0.1091], ["Ga", 0.8333, 0.1667, 0.1091], ["N", 0.1667, 0.6667, 0.1225], ["N", 0.3333, 1.0, 0.1225], ["N", 0.1667, 0.1667, 0.1225], ["N", 0.3333, 0.5, 0.1225], ["N", 0.5, 0.8333, 0.1225], ["N", 0.5, 0.3333, 0.1225], ["N", 0.6667, 0.6667, 0.1225], ["N", 0.8333, 1.0, 0.1225], ["N", 0.6667, 0.1667, 0.1225], ["N", 0.8333, 0.5, 0.1225], ["N", 0.0, 0.8333, 0.1225], ["N", 1.0, 0.3333, 0.1225], ["Ga", 0.1667, 0.6667, 0.1636], ["Ga", 0.3333, 1.0, 0.1636], ["Ga", 0.1667, 0.1667, 0.1636], ["Ga", 0.3333, 0.5, 0.1636], ["Ga", 0.5, 0.8333, 0.1636], ["Ga", 0.5, 0.3333, 0.1636], ["Ga", 0.6667, 0.6667, 0.1636], ["Ga", 0.8333, 1.0, 0.1636], ["Ga", 0.6667, 0.1667, 0.1636], ["Ga", 0.8333, 0.5, 0.1636], ["Ga", 0.0, 0.8333, 0.1636], ["Ga", 1.0, 0.3333, 0.1636], ["N", 0.0, 0.5, 0.177], ["N", 0.1667, 0.8333, 0.177], ["N", 0.0, 0.0, 0.177], ["N", 0.1667, 0.3333, 0.177], ["N", 0.3333, 0.6667, 0.177], ["N", 0.3333, 0.1667, 0.177], ["N", 0.5, 0.5, 0.177], ["N", 0.6667, 0.8333, 0.177], ["N", 0.5, 0.0, 0.177], ["N", 0.6667, 0.3333, 0.177], ["N", 0.8333, 0.6667, 0.177], ["N", 0.8333, 0.1667, 0.177], ["Ga", 0.0, 0.5, 0.2181], ["Ga", 0.1667, 0.8333, 0.2181], ["Ga", 0.0, 0.0, 0.2181], ["Ga", 0.1667, 0.3333, 0.2181], ["Ga", 0.3333, 0.6667, 0.2181], ["Ga", 0.3333, 0.1667, 0.2181], ["Ga", 0.5, 0.5, 0.2181], ["Ga", 0.6667, 0.8333, 0.2181], ["Ga", 0.5, 0.0, 0.2181], ["Ga", 0.6667, 0.3333, 0.2181], ["Ga", 0.8333, 0.6667, 0.2181], ["Ga", 0.8333, 0.1667, 0.2181], ["N", 0.1667, 0.6667, 0.2316], ["N", 0.3333, 1.0, 0.2316], ["N", 0.1667, 0.1667, 0.2316], ["N", 0.3333, 0.5, 0.2316], ["N", 0.5, 0.8333, 0.2316], ["N", 0.5, 0.3333, 0.2316], ["N", 0.6667, 0.6667, 0.2316], ["N", 0.8333, 1.0, 0.2316], ["N", 0.6667, 0.1667, 0.2316], ["N", 0.8333, 0.5, 0.2316], ["N", 0.0, 0.8333, 0.2316], ["N", 1.0, 0.3333, 0.2316], ["H", 0.3333, 1.0, 0.253], ["H", 0.1667, 0.1667, 0.253], ["H", 0.3333, 0.5, 0.253], ["H", 0.5, 0.8333, 0.253], ["H", 0.6667, 0.6667, 0.253], ["H", 0.6667, 0.1667, 0.253], ["H", 0.8333, 0.5, 0.253], ["H", 0.0, 0.8333, 0.253], ["H", 1.0, 0.3333, 0.253], ["O", 0.6128, 0.521, 0.9155], ["O", 0.7872, 0.0297, 0.7186], ["Zn", 0.1741, 0.8258, 0.6948], ["O", 0.7023, 0.1439, 0.7705], ["O", 0.0006, 0.8066, 0.6761], ["O", 0.9099, 0.1731, 0.6243], ["Al", 0.6905, 0.0908, 0.7358], ["Al", 0.8986, 0.4286, 0.722], ["Al", 0.6703, 0.0032, 0.8817], ["O", 0.1883, 0.653, 0.9146], ["O", 0.221, 0.6723, 0.825], ["O", 0.3461, 0.9826, 0.6847], ["O", 0.7893, 0.8381, 0.8135], ["Al", 0.4568, 0.7935, 0.7437], ["Zn", 0.5433, 0.004, 0.7934], ["O", 0.7809, 0.651, 0.9623], ["Zn", 0.8029, 0.4297, 0.6602], ["Al", 0.1886, 0.6956, 0.9483], ["O", 0.6603, 0.3481, 0.9623], ["Al", 0.9043, 0.9746, 0.7073], ["O", 0.779, 0.2497, 0.7166], ["O", 0.4861, 0.7083, 0.9174], ["Al", 0.8644, 0.2919, 0.7794], ["O", 0.0723, 0.4532, 0.7232], ["O", 0.1544, 0.9957, 0.9078], ["Al", 0.8494, 0.1789, 0.6904], ["O", 0.8828, 0.4435, 0.7598], ["O", 0.8373, 0.8292, 0.9117], ["Zn", 0.5084, 0.8348, 0.6453], ["O", 0.6572, 0.99, 0.9189], ["Zn", 0.3757, 0.0219, 0.7234], ["O", 0.2528, 0.0262, 0.7499], ["O", 0.0529, 0.7634, 0.7268], ["Zn", 0.2545, 0.07, 0.8046], ["Zn", 0.3366, 0.2768, 0.8577], ["O", 0.4668, 0.5155, 0.8704], ["Al", 0.9768, 0.8168, 0.6409], ["O", 0.493, 0.0019, 0.6293], ["Al", 0.2134, 0.5699, 0.7004], ["O", 0.1508, 0.3277, 0.9639], ["Zn", 0.89, 0.3369, 0.8881], ["O", 0.5142, 0.9661, 0.7312], ["Al", 0.1451, 0.9846, 0.943], ["O", 0.0122, 0.4946, 0.6253], ["Al", 0.1344, 0.9499, 0.8726], ["O", 0.3542, 0.7349, 0.9634], ["Zn", 0.1606, 0.6673, 0.6399], ["O", 0.4584, 0.4549, 0.632], ["O", 0.3981, 0.8047, 0.7776], ["Zn", 0.8051, 0.68, 0.8232], ["Al", 0.1559, 0.2956, 0.8016], ["O", 0.0154, 0.9921, 0.7369], ["O", 0.8611, 0.5551, 0.812], ["O", 0.269, 0.3713, 0.8322], ["O", 0.8243, 0.9125, 0.6729], ["O", 0.6782, 0.8862, 0.624], ["Al", 0.3626, 0.5421, 0.8464], ["O", 0.8465, 0.2172, 0.9606], ["Zn", 0.7325, 0.7401, 0.7544], ["Al", 0.5921, 0.2176, 0.8813], ["Al", 0.4377, 0.2988, 0.6523], ["O", 0.1752, 0.6684, 0.6786], ["Al", 0.209, 0.5127, 0.905], ["O", 0.7621, 0.6499, 0.8617], ["O", 0.6856, 0.862, 0.8667], ["O", 0.255, 0.5679, 0.8704], ["Al", 0.6856, 0.1409, 0.9387], ["O", 0.973, 0.9164, 0.8565], ["Zn", 0.4204, 0.6302, 0.7861], ["Al", 0.9688, 0.97, 0.8198], ["Al", 0.8132, 0.8127, 0.8766], ["O", 0.3089, 0.4301, 0.9176], ["Al", 0.0617, 0.8607, 0.7586], ["Al", 0.1768, 0.1377, 0.7496], ["Al", 0.1896, 0.2824, 0.6924], ["O", 0.3528, 0.1637, 0.627], ["O", 0.8482, 0.5225, 0.6989], ["O", 0.468, 0.2697, 0.8823], ["Al", 0.1494, 0.3958, 0.7497], ["O", 0.5503, 0.0106, 0.9613], ["O", 0.4898, 0.6725, 0.824], ["Al", 0.6267, 0.1597, 0.6475], ["O", 0.5811, 0.2787, 0.6638], ["Al", 0.814, 0.8163, 0.9463], ["Al", 0.3007, 0.3327, 0.9474], ["Al", 0.5379, 0.8432, 0.9413], ["Al", 0.2575, 0.7868, 0.798], ["Al", 0.9341, 0.6017, 0.7784], ["O", 0.2514, 0.0787, 0.8477], ["O", 0.0111, 0.2767, 0.7715], ["O", 0.9833, 0.9511, 0.9611], ["O", 0.8717, 0.7077, 0.7653], ["Zn", 0.6263, 0.4691, 0.8745], ["O", 0.9842, 0.5076, 0.8632], ["Zn", 0.8431, 0.1467, 0.8326], ["O", 0.184, 0.8219, 0.8661], ["O", 0.1812, 0.379, 0.6283], ["O", 0.3598, 0.9707, 0.809], ["O", 0.674, 0.8327, 0.9624], ["Zn", 0.658, 0.7432, 0.684], ["O", 0.927, 0.3429, 0.6711], ["O", 0.0406, 0.37, 0.914], ["Al", 0.6426, 0.8323, 0.8301], ["O", 0.3357, 0.6543, 0.7254], ["O", 0.8471, 0.6553, 0.6281], ["Zn", 0.3134, 0.9978, 0.6469], ["O", 0.5723, 0.7427, 0.7579], ["O", 0.7868, 0.7588, 0.7135], ["O", 0.7336, 0.299, 0.6238], ["O", 0.3184, 0.2603, 0.6784], ["O", 0.9646, 0.9596, 0.6265], ["O", 0.1475, 0.8362, 0.6272], ["O", 0.274, 0.1594, 0.9587], ["O", 0.4685, 0.4491, 0.9638], ["O", 0.7055, 0.3487, 0.8575], ["Al", 0.012, 0.3452, 0.64], ["O", 0.2362, 0.4521, 0.6789], ["Zn", 0.3666, 0.9701, 0.8506], ["Al", 0.3485, 0.523, 0.6478], ["O", 0.0087, 0.1437, 0.8193], ["O", 0.8694, 0.3186, 0.8151], ["Al", 0.0146, 0.3557, 0.9495], ["O", 0.8241, 0.1544, 0.8722], ["O", 0.5316, 0.0395, 0.8728], ["O", 0.0596, 0.9335, 0.7943], ["O", 0.7022, 0.2542, 0.9114], ["O", 0.2513, 0.4644, 0.78], ["O", 0.0534, 0.5236, 0.9639], ["Al", 0.8317, 0.004, 0.6425], ["Al", 0.4841, 0.5618, 0.9059], ["O", 0.7162, 0.0831, 0.6642], ["O", 0.2033, 0.2893, 0.7301], ["O", 0.3351, 0.6634, 0.6268], ["O", 0.163, 0.8397, 0.9598], ["Al", 0.1561, 0.6514, 0.859], ["O", 0.1094, 0.7367, 0.7777], ["O", 0.4883, 0.6761, 0.6671], ["Al", 0.8553, 0.4364, 0.8372], ["Al", 0.6401, 0.4829, 0.9486], ["Al", 0.9067, 0.701, 0.7049], ["O", 0.0068, 0.1588, 0.6886], ["O", 0.2315, 0.2086, 0.7834], ["O", 0.6533, 0.9893, 0.822]]}, "definitions": "The barrier for holes is the channel's valence edge less the insulator's, and that for electrons is the insulator's conduction edge less the channel's. By our own rule, the glass's valence edge passes over one filled level for every 20 anions, which in oxides usually puts it 0.2 to 0.7 eV under the highest, and with nitrogen can put it further. Its conduction edge passes over up to as many empty levels that are spread over fewer than ten atoms.", "run_times": ["r²SCAN and HSE06 on the channel's crystal (4 atoms): 11 s on 16 vCPUs (Intel Xeon).", "melt, quench and vibrations of the glass with PET-MAD, 6 runs (127 atoms): 2,725 to 2,866 s each on 4 vCPUs (AMD EPYC).", "r²SCAN relaxation of the glass in the DFT code, 6 runs (127 atoms): 168 to 658 s each on 16 vCPUs (AMD EPYC, Intel Xeon).", "levels of the glass in the DFT code, once with HSE06 and twice with dielectric-dependent PBE0, 6 runs (127 atoms): 252 to 1,050 s each on 16 vCPUs (AMD EPYC, Intel Xeon).", "melt and quench of the insulator on the channel with PET-MAD, 10 runs (311 atoms): 808 to 1,613 s each on 16 vCPUs (AMD EPYC, Intel Xeon).", "r²SCAN relaxation of the stack in the DFT code, 10 runs (401 atoms): 300 to 1,092 s each on 16 vCPUs (AMD EPYC, Intel Xeon)."]}